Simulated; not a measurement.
{"formula": "PbTeO3", "space_group": "P4_1", "property": "point defect", "of": {"defect": "interstitial Pb"}, "method": {"name": "HSE06 supercell at one k-point, with the atoms held where r²SCAN left them after a search in PBEsol, and corrected for its size", "program": "VASP 6.6.1, with our DFT code for the band gap and the permittivities, and pydefect 0.10.1 for the correction"}, "notes": ["Charges from +4 to −2 were calculated, in a supercell of 80 atoms whose images lie 10.7 Å apart. There, at one mean-value k-point, away from Γ, VASP relaxed 18 defect structures with PBEsol, and then, with r²SCAN, the best at each charge that the defect held. A relaxation stops, often at its first step in the second functional, once it is predicted to gain under 4 meV more in the first or 8 meV in the second, and that gain is counted. One that runs out of steps may have up to 50 meV left. The size correction (after Kumagai and Oba) uses a static permittivity of 22 to 28 by axis.", "Each charge's spin was chosen at a k-point that splits degenerate levels, and in PBEsol unless another came close there, so a higher one may be the true one. Only its likeliest places were calculated, so a lower one may have been missed. Only the nearest neighbours are listed, so longer bonds may be left out.", "The remaining notes are on the crystal's structure and ground state.", "The gap in r²SCAN is typically 20 to 30% too narrow, by our tests.", "With spin–orbit coupling a gap in r²SCAN is usually too narrow, so it needn't be nearer the real one than the gap without."], "caution": "Some of these results are doubtful; see the notes after them.", "structure": {"cell": {"a": 5.363, "c": 11.998}, "sites": [["Pb", "4a", 0.2442, 0.2441, 0], ["Te", "4a", 0.2497, 0.2562, 0.4913], ["O", "4a", 0.018, 0.6143, 0.3387], ["O", "4a", 0.0634, 0.8801, 0.9521], ["O", "4a", 0.1215, 0.4773, 0.5976]], "relaxed_in": "r²SCAN", "starting_structure": "a calculated one from the Materials Project"}, "values": {"host_band_gap_eV": 3.82, "stable_charges": [4, 2, 0, -1, -2], "transition_levels": [{"charges": "+4/+2", "above_valence_band_eV": 1.11, "below_conduction_band_eV": 2.71}, {"charges": "+2/0", "above_valence_band_eV": 2.87, "below_conduction_band_eV": 0.96}, {"charges": "0/-1", "above_valence_band_eV": 3.19, "below_conduction_band_eV": 0.63}, {"charges": "-1/-2", "above_valence_band_eV": 3.43, "below_conduction_band_eV": 0.4}]}, "ground_state": {"method": "r²SCAN", "program": "our DFT code", "energy_above_hull_meV_per_atom": 0, "magnetic_order": "none"}, "notes_on_the_results": {"notes": ["VASP then ran HSE06 on seven of the defect's structures and on the perfect cell, with the atoms held. Those are the states that were stable in r²SCAN or might become so, and the hybrid hasn't tested any other charge. The valence-band top is the perfect cell's highest level, moved by r²SCAN's step from its k-point to the true top, and the gap of 3.8 eV is HSE06's by our DFT code. These values leave out spin–orbit coupling, which narrows the ground state's gap by 0.19 eV.", "As the Fermi level rises through the gap, the defect's charge goes from +4 to +2, then 0, then −1, then −2. (+4/+2) lies 1.11 eV above the valence-band top and 2.71 eV below the conduction-band bottom. It takes more than one electron at once (negative U), and there the charge +3 lies 0.34 eV higher. (+2/0) lies 2.87 eV above the valence-band top and 0.96 eV below the conduction-band bottom. It takes more than one electron at once (negative U), and there the charge +1 lies 0.15 eV higher. (0/−1) lies 3.19 eV above the valence-band top and 0.63 eV below the conduction-band bottom. (−1/−2) lies 3.43 eV above the valence-band top and 0.40 eV below the conduction-band bottom.", "Counting from the valence-band top, the study from r²SCAN's energies, in the same gap, has (+4/+2) at 1.08 eV; (+2/0) at 2.85 eV; (0/−1) at 2.90 eV; (−1/−2) at 3.40 eV.", "At a charge of +2, it has 4 O at 2.31 to 2.49 Å, and 2 O atoms have moved 0.7 to 0.9 Å off their sites. At a charge of 0, it has 4 O at 2.29 to 2.57 Å, and one O atom has moved 1.9 Å away from it. At a charge of +4, it has 5 O at 2.05 to 2.24 Å, and one Pb atom has moved 1.0 Å away from it. At a charge of −1, with one unpaired electron and 54% of the atoms' spin on two Pb, it has 3 O at 2.37 to 2.50 Å, and 3 O atoms have moved 0.9 to 1.2 Å off their sites. At a charge of −2, it has 3 O at 2.44 to 2.69 Å and 1 Te at 2.94 Å, and 3 O atoms have moved 1.0 to 1.1 Å off their sites.", "At a charge of 0, HSE06 leaves a force of 0.8 eV/Å, net of any in the perfect cell, on an atom, so that state might gain up to some tenths of an eV by relaxing.", "In r²SCAN another spin lay about as low at a charge of −2. The hybrid wasn't run with that spin, so such a charge may be more stable than it seems here.", "In the study in r²SCAN, the last electron at a charge of −2 is bound hardly more deeply, if at all, than one that traps itself in the perfect crystal, which gains 0.45 eV with its self-interaction avoided. So it may belong or pass to the host, and that charge may not be stable. In such a compound of Pb, HSE06's gap may be too wide as well as too narrow, and the levels' depths err with it."], "on_the_method": {"known_error": "This sort of defect wasn't checked systematically, but donors' levels deeper than 0.1 eV were 0.3 eV from measured ones on average, and anion vacancies' 0.5 eV."}}, "run_times": {"this_property": ["Our DFT code, r²SCAN single point (20 atoms, 36 k-points): 16 s on 4 vCPUs (Intel Xeon 6975P-C).", "Our DFT code, HSE06 single point with band energies (20 atoms, 16 k-points, bands at 3 k-points): 86 s on 16 vCPUs (Intel Xeon).", "Our DFT code, r²SCAN single point with band energies (20 atoms, 64 k-points, bands at 4 k-points): 12 s on 4 vCPUs (AMD EPYC 9R45).", "Our DFT code, r²SCAN DFPT Γ-point phonons, permittivity and Born charges with their ground state (20 atoms, 36 k-points, further k-points of its own for the field's response): 4.5 min on 4 vCPUs (Intel Xeon Platinum 8375C).", "pydefect, finite-size charge corrections, 29 runs: 2 to 4 s each on 4 vCPUs (AMD EPYC), summing to 76 s.", "Its runs, timed or not, include those on the perfect crystal, and the semilocal search for the defect's structures."]}}